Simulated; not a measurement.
{"formula": "Ba2CaAg2S4", "space_group": "C2/m", "property": "lattice thermal conductivity", "of": {"temperature_K": 300}, "method": {"name": "the phonons' Boltzmann equation with three-phonon, four-phonon and isotope scattering, and wave-like tunnelling between branches, on forces from r²SCAN+rVV10", "program": "The DFT code, phono3py 4.13 and FourPhonon 1.3, with our own scripts for the force constants", "known_error": "In our test of r²SCAN near 300 K on 7 crystals with such strongly damped phonons, it was typically a factor of 1.4 from the measured value, and mostly too low."}, "notes": ["Ba and Ca are ordered here on sites with like surroundings, over which a real sample may mix them at random. The conductivity is the ordered model's. Scattering by disorder is left out, so the disordered alloy's may be several times lower, above all where it mixes unlike masses.", "The conductivity is a mean over directions, for the perfect lattice as it is at 0 K, whether or not that survives to this temperature.", "The force constants were fitted to the forces in 158 randomly displaced supercells, with Born charges found by perturbation theory with r²SCAN.", "The strongest bonds set the cubic forces' share, which says little of a loosely held atom.", "The carriers' medians are weighted by the heat that each mode carries, and that of the free path needn't be the product of the other two. These medians follow whichever modes still carry the heat, so more scattering can raise them.", "Branches are counted from the lowest at each wavevector.", "The phonons' mesh has 1,350 wavevectors, and a listed mode's share of the heat is that of all its equivalent wavevectors together. The modes nearest Γ also stand for the longer waves that the mesh misses, so their shares, and those of the lowest frequencies, depend on the mesh. The four-phonon rates are sampled at random, so the lifetime and share of a mode that is scattered mostly that way can be far off.", "Tunnelling between branches is in the conductivity, and is left out of the shares of the heat and of the medians.", "Wavevectors q are in the reciprocal axes of the conventional cell.", "The remaining notes are on the crystal's structure and ground state.", "r²SCAN+rVV10 puts Cu's and Ag's filled d levels too high, so such a compound's gap is typically 0.6 to 1.1 eV too narrow, and can close."], "caution": "Some of these results are doubtful; see the notes after them.", "structure": {"cell": {"a": 15.235, "b": 4.078, "c": 7.508, "beta": 110.78}, "sites": [["Ag", "4i", 0.3194, 0, 0.0029], ["Ba", "4i", 0.1305, 0, 0.566], ["Ca", "2a", 0, 0, 0], ["S", "4i", 0.206, 0, 0.2236], ["S", "4i", 0.4834, 0, 0.2521]], "relaxed_in": "r²SCAN+rVV10", "starting_structure": "a calculated one from the Alexandria database"}, "values": {"conductivity_W_per_m_K": 1.2, "conductivity_by_axis_W_per_m_K": {"a": 1.0, "b": 1.5, "c": 0.96}, "isotopically_pure_conductivity_W_per_m_K": 1.2, "conductivity_in_100_nm_grains_W_per_m_K": 0.87, "conductivity_by_axis_within_one_100_nm_grain_W_per_m_K": {"a": 0.73, "b": 1.2, "c": 0.7}, "frequency_below_which_heat_is_carried_in_100_nm_grains_cm-1": {"50%": 45, "90%": 160}, "percent_of_heat_by_the_lowest_three_branches_in_100_nm_grains": 58, "lattice_thermal_diffusivity_mm2_per_s": 0.71, "isochoric_heat_capacity_MJ_per_m3_K": 1.63, "heat_carriers": {"median_free_path_nm": 22, "median_speed_km_per_s": 2.1, "median_lifetime_ps": 10.0, "percent_of_heat_capacity_that_carries_half_the_heat": 0.44}, "frequency_below_which_heat_is_carried_cm-1": {"50%": 32, "90%": 144}, "percent_of_heat_by_frequency_cm-1": {"0 to 20": 23, "20 to 40": 36, "40 to 60": 11, "60 to 80": 8, "80 to 100": 6, "100 to 120": 4, "120 to 140": 3, "140 to 160": 3, "160 to 180": 2, "180 to 200": 1, "over 200": 4}, "percent_of_heat_by_branch": {"1": 16, "2": 29, "3": 25, "4": 2, "5": 1, "6": 2, "7 to 27": 25}, "modes_that_carry_the_most_heat": [{"branch": 3, "at": "q = (0, 0, 1/9)", "equivalent_wavevectors": 2, "frequency_cm-1": 24, "speed_km_per_s": 4.4, "lifetime_ps": 34, "percent_of_heat": 3.3}, {"branch": 3, "at": "q = (0, 1/15, 0)", "equivalent_wavevectors": 2, "frequency_cm-1": 24, "speed_km_per_s": 4.2, "lifetime_ps": 30, "percent_of_heat": 3.1}, {"branch": 3, "at": "q = (1/5, 0, 0)", "equivalent_wavevectors": 2, "frequency_cm-1": 20, "speed_km_per_s": 4.2, "lifetime_ps": 35, "percent_of_heat": 2.8}, {"branch": 2, "at": "q = (1/5, 0, −1/9)", "equivalent_wavevectors": 2, "frequency_cm-1": 14, "speed_km_per_s": 2.5, "lifetime_ps": 90, "percent_of_heat": 2.8}, {"branch": 2, "at": "q = (1/5, 0, 0)", "equivalent_wavevectors": 2, "frequency_cm-1": 12, "speed_km_per_s": 2.5, "lifetime_ps": 90, "percent_of_heat": 2.4}, {"branch": 2, "at": "q = (0, 1/15, 0)", "equivalent_wavevectors": 2, "frequency_cm-1": 13, "speed_km_per_s": 2.3, "lifetime_ps": 77, "percent_of_heat": 2.4}, {"branch": 3, "at": "q = (1/5, 1/15, 0)", "equivalent_wavevectors": 4, "frequency_cm-1": 30, "speed_km_per_s": 3.9, "lifetime_ps": 17, "percent_of_heat": 2.4}, {"branch": 2, "at": "q = (0, 1/15, 1/9)", "equivalent_wavevectors": 4, "frequency_cm-1": 19, "speed_km_per_s": 2.4, "lifetime_ps": 42, "percent_of_heat": 2.1}], "heat_capacity_weighted_anharmonic_linewidth_percent_of_frequency": 5.3, "cubic_forces_at_classical_thermal_displacements_percent_of_harmonic": 23, "four_phonon_percent_of_heat_carrying_phonons_scattering": 17, "tunnelling_percent_of_conductivity": 14}, "ground_state": {"method": "r²SCAN+rVV10", "program": "dft", "energy_above_hull_meV_per_atom": 29, "magnetic_order": "none"}, "notes_on_the_results": {"notes": ["The conductivity would be 24% higher without four-phonon scattering, and unchanged in the relaxation-time approximation.", "Our own correction for the longest sound waves, which phono3py's mesh samples poorly, gives 13% of the conductivity.", "The grains' walls are taken to scatter every phonon. The conductivity in grains includes 0.17 W/(m K) of tunnelling, which was calculated again with the walls' scattering added to the modes' widths. The values by axis within one grain include tunnelling.", "Tunnelling isn't calculated again for the mean values without four-phonon scattering and with one isotope of each element, but is held at 0.17 W/(m K).", "By the fitted force constants, the lowest optical mode at Γ is 52 cm⁻¹, moving the atoms mostly along a, with 58% of its kinetic energy on Ag and 33% on Ba; and the lowest mode of the waves that double the cell, at q = (0, 0, 1/2), is 33 cm⁻¹, moving the atoms mostly along b, with 54% of its kinetic energy on Ag, 31% on Ba and 12% on S. Under 40 cm⁻¹ the fit can be off by tens of cm⁻¹, and can hide a weak instability. A mode can be low because its atoms are heavy, so these shares needn't show which atom is held most loosely.", "At 300 K its phonons are strongly damped. Heat then also shifts their frequencies, which is left out, and can change the value by a third or more.", "A separate calculation of its harmonic spectrum, by frozen waves, found no imaginary mode at its own wavevectors."]}, "run_times": {"this_property": ["Drawing of randomly displaced supercells: 2 s on 4 vCPUs (AMD EPYC).", "r²SCAN+rVV10 single point, 126 runs: from 7 s (36 atoms, 2×2×2 k-mesh) to 19 s (45 atoms, 12 k-points) on 16 vCPUs (AMD EPYC), summing to 24 min.", "r²SCAN+rVV10 single point, 36 runs (27 atoms): from 15 s to 24 s (both of those: 2×2×2 k-mesh) on 4 vCPUs (AMD EPYC), summing to 13 min.", "r²SCAN DFPT permittivity and Born charges with their ground state (9 atoms, 80 k-points, further k-points of its own for the field's response): 23 s on 16 vCPUs (AMD EPYC).", "phono3py and FourPhonon, phonon Boltzmann transport with three-phonon scattering and randomly sampled four-phonon processes, after a fit of force constants to given forces (9 atoms, 1,350 three-phonon q-points): 8.6 min on 16 vCPUs (AMD EPYC).", "Together these used 9.7 vCPU-hours."]}}